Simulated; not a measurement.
{"material": "amorphous Sb₁₄Se₆₄Te₁₃S₉", "family": "infrared chalcogenide glasses", "design": {"base": "Se", "second": "S", "second_percent": 9, "third": "Te", "third_percent": 13, "fourth": "Sb", "fourth_percent": 14}, "nominal_atomic_percent": {"S": 9.0, "Sb": 14.0, "Se": 64.0, "Te": 13.0}, "method": "A learned potential (a NEP) made 4 melts of about 100 atoms at 1400 K. The DFT code then cooled them on r²SCAN+rVV10's own forces, from 1200 to 300 K at 14 K/ps under 0.3 GPa, at Γ, with large-core PAW datasets, a cutoff of 300 eV, a smearing of 0.15 eV, steps of 7 fs and a loose convergence of the electrons. It then relaxed the atoms and the volume at 0 K, with its usual datasets. The load was chosen to bring six trial glasses near their measured densities when a learned potential cooled them. So fast a quench leaves more disorder than a real glass has, and the composition may really crystallise or unmix. The DFT code calculated the cells in r²SCAN+rVV10 at Γ, without spin. A cell counts as relaxed if no force is over 0.15 eV/Å. A learned potential proposes how the ions follow a strain or a field, and directions in which it slides are pinned. That can leave one cell's modulus a fifth too high. The moduli are Voigt's averages, an upper bound. Neighbours are counted within 0.4 Å of the sum of their covalent radii but not across four-membered rings, and their means are over the atoms. The mean bond length averages each kind of bond's median. The formation energy is from the elements' crystals, in the same build and at the same cutoff but on their own k-meshes, with no correction. The electrons' responses are plain r²SCAN's. ε∞ and the Born charges are by perturbation theory, on a shifted 2×2×2 mesh. The spectrum is the DFT code's, of independent electrons on a 2×2×2 mesh, with the empty bands raised by HSE06's shift. Tauc's line is fitted where α is 100,000 to 400,000 per cm. The index is at 1550 nm, from that spectrum alone. The index leaves out the defects' absorption, below the Tauc gap or under 0.25 eV in r²SCAN. From that cut up to the foot of the range of Tauc's fit, or to 0.2 eV above the cut if that is higher, ε₂ is capped by a curve of Tauc's form, (1 − cut/E)², which is scaled to meet the spectrum there, so that ε₂ falls to zero with no step. That shape is a choice. The index's standard error holds the cut and the cap still. A nearly gapless cell's index can be a fifth from the others'. In plain r²SCAN the mean gap of the cells is 1.00 eV at Γ, but 0.86 eV on the spectrum's mesh, so a gap at Γ can overstate a cell's band gap.", "check_against_measurements": "None of these values has been checked against measurements.", "density_g_per_cm3": {"mean": 4.599, "standard_error": 0.026, "cells": 4}, "youngs_modulus_gpa": null, "refractive_index": {"mean": 2.992, "standard_error": 0.034, "cells": 4}, "static_dielectric_constant": {"mean": 13.685, "standard_error": 0.414, "cells": 4}, "tauc_gap_ev": {"mean": 1.247, "standard_error": 0.051, "cells": 4}, "mean_coordination": {"mean": 2.175, "standard_error": 0.01, "cells": 4}, "mean_bond_length_angstrom": {"mean": 2.498, "standard_error": 0.004, "cells": 4}, "formation_energy_ev_per_atom": {"mean": 0.004, "standard_error": 0.006, "cells": 4}, "reuss_lower_bound_on_youngs_modulus_gpa": null, "neighbours": {"S": {"S": {"number": 0.111, "median_distance_angstrom": 2.075}, "Sb": {"number": 0.806, "median_distance_angstrom": 2.488}, "Se": {"number": 0.833, "median_distance_angstrom": 2.216}, "Te": {"number": 0.194, "median_distance_angstrom": 2.422}}, "Sb": {"S": {"number": 0.518, "median_distance_angstrom": 2.488}, "Se": {"number": 2.393, "median_distance_angstrom": 2.629}, "Te": {"number": 0.143, "median_distance_angstrom": 2.861}}, "Se": {"S": {"number": 0.117, "median_distance_angstrom": 2.216}, "Sb": {"number": 0.523, "median_distance_angstrom": 2.629}, "Se": {"number": 1.047, "median_distance_angstrom": 2.362}, "Te": {"number": 0.32, "median_distance_angstrom": 2.561}}, "Te": {"S": {"number": 0.135, "median_distance_angstrom": 2.422}, "Sb": {"number": 0.154, "median_distance_angstrom": 2.861}, "Se": {"number": 1.577, "median_distance_angstrom": 2.561}, "Te": {"number": 0.346, "median_distance_angstrom": 2.808}}}, "spectrum": {"note": "Near and below the gap it includes the defect states that so fast a quench leaves. There one cell's transition can dominate, and so coarse a mesh can exaggerate it.", "photon_energy_ev": [0.2, 0.7, 1.2, 1.7, 2.2, 2.7, 3.2, 3.7, 4.2], "epsilon_2": [0.0, 0.0, 0.016, 2.393, 5.512, 8.425, 9.869, 10.298, 9.776]}, "each_cells_hse06_gap_between_levels_at_gamma_ev": [1.424, 1.468, 1.579, 1.212], "hse06_shift_of_the_spectrum_ev": 0.468, "each_cells_refractive_index": [3.048, 3.05, 2.951, 2.917], "notes_on_the_results": {"why_null": "Values of youngs_modulus_gpa and reuss_lower_bound_on_youngs_modulus_gpa that aren't known to be sound are left out.", "remarks": ["HSE06's highest filled and lowest empty levels at Γ may be a defect's.", "HSE06's shift is how much further apart it puts the six levels on each side of the gap, on average, than r²SCAN does.", "Tauc's line is fitted to the cells' mean r²SCAN spectrum of independent electrons, raised by HSE06's shift, where α is 100,000 to 400,000 cm⁻¹.", "The cells that have a spectrum have a mean density of 4.599 g/cm³.", "The index depends on the place and the shape of its cut. With a linear ramp from 0.2 eV below the cut to 0.2 eV above it, in place of the cap, it would be 2.994."]}, "run_times": ["melt and quench on a learned NEP in LAMMPS, and an anneal on PET-MAD-S 1.6, of which only 4 hot melts are used here, 6 runs (100 atoms): 1,184 to 1,299 s each on 4 vCPUs (AMD EPYC).", "r²SCAN+rVV10 dynamics in the DFT code, for one of a quench's four stages, 16 runs (100 atoms): 268 to 467 s each on one H100.", "r²SCAN+rVV10 relaxation, 4 runs (100 atoms): 133 to 267 s each on 8 vCPUs (AMD EPYC).", "r²SCAN optical spectrum and HSE06 levels in the DFT code, 4 runs (100 atoms): 145 to 491 s each on 16 vCPUs (AMD EPYC, Intel Xeon).", "r²SCAN+rVV10 elastic constants in the DFT code, with the ions' moves proposed by the learned potential PET-MAD-S 1.6, 4 runs (100 atoms): 206 to 735 s each on 16 vCPUs (Intel Xeon).", "r²SCAN response to a field in the DFT code, 4 runs (100 atoms): 23 to 25 s each on one H100.", "r²SCAN+rVV10 force constants in the DFT code, along moves proposed by the learned potential PET-MAD-S 1.6, 4 runs (100 atoms): 151 to 232 s each on 16 vCPUs (AMD EPYC, Intel Xeon)."]}